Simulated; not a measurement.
{"formula": "TiVO3", "space_group": "R-3", "property": "vacancy", "of": {"defect": "O vacancy", "charge": 0}, "method": {"name": "r²SCAN+U (U = 1.4 eV on Ti and 1 eV on V) supercell, relaxed in a fixed cell", "program": "dft", "known_error": ""}, "notes": ["It is in an antiferromagnetic supercell of 80 atoms that repeats every 10.2 Å.", "With a U, the energy of elemental O has a shift that is fitted to measured formation enthalpies.", "In the compound the chemical potential of O is at most its element's, and wherever it is lower, the vacancy costs less by as much.", "Only the neutral defect was calculated, though in a crystal with a gap a charged one may cost less.", "The remaining notes are on the crystal's structure and ground state.", "In our tests on oxides, the gap in r²SCAN with a U missed measured ones by 0.5 eV on average, and was about as often too wide as too narrow.", "r²SCAN+U can choose the wrong magnetic order, or give one to a crystal that really has none."], "structure": {"cell": {"a": 5.081, "c": 14.081}, "sites": [["Ti", "6c", 0, 0, 0.1466], ["V", "6c", 0, 0, 0.3465], ["O", "18f", 0.0177, 0.3162, 0.7542]], "relaxed_in": "r²SCAN+U (U = 1.4 eV on Ti and 1 eV on V)", "starting_structure": "a calculated one from the Materials Project"}, "values": {"formation_energy_with_its_atom_put_in_its_element_eV": 6.35, "element_as": "O₂'s fitted energy", "change_of_net_moment_muB": 0.0}, "ground_state": {"method": "r²SCAN+U", "program": "dft", "energy_above_hull_meV_per_atom": 0, "magnetic_order": "antiferromagnetic"}, "notes_on_the_results": {"notes": ["Relaxing moves the nearest atoms: 2 Ti by 0.03 Å outwards; 2 V by 0.05 Å inwards on average.", "The crystal's gap in r²SCAN+U is 1.04 eV, and the vacancy leaves no level deep in it, and no free electrons or holes. Its filled levels lie in the valence band or near it, so any electrons that it frees lie that low, which doesn't rule out a deep donor.", "Taken as a simple anion's, the vacancy frees two electrons. A U can hold them on single atoms, so relaxations were started with them on chosen atoms, and with none chosen. In the lowest, they go partly to 1 Ti at 1.9 Å from the empty site. The moment within that atom's sphere is 0.2 μB, against 0.0 in the crystal. Every start ended in that state. Other placements may be lower.", "A learned potential (PET-OMat) gave DFT its first guess, and found no other low minimum by pushing the atoms around this vacancy."]}, "run_times": {"this_property": ["The learned potential PET-OMat, relaxations of a supercell with a vacancy (79 atoms, 1 defect position): 42 s on 16 vCPUs (AMD EPYC).", "r²SCAN+U single point, 3 runs (spin-polarised): from 6 s (20 atoms, 100 k-points) to 2.7 min (79 atoms, 25 k-points) on 16 vCPUs (AMD EPYC), summing to 3.6 min.", "r²SCAN+U single point (20 atoms, 32 k-points, spin-polarised): 11 s on 4 vCPUs (AMD EPYC).", "r²SCAN+U relaxation in a fixed cell, 4 runs (2×2×2 k-mesh, spin-polarised): from 59 s (80 atoms, 5 steps) to 91 s (79 atoms, 6 steps) on 16 vCPUs (AMD EPYC), summing to 5.2 min.", "Together these used 2.6 vCPU-hours.", "Its runs, timed or not, include those on the perfect crystal, but not any shared ones behind its element's energy."]}}